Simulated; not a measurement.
{"formula": "Rb3Mn2Cl7", "space_group": "I4/mmm", "property": "electronic permittivity and Born charges", "method": {"name": "HSE06 perturbation theory, with the ions held, on the structure from r²SCAN+U+rVV10 (U = 1.7 eV on Mn), in its magnetic order and averaged over that order's domains", "program": "dft", "known_error": "In our tests of HSE06 on 15 magnetic insulators, beside four in which it gave no value or didn't finish, the electronic permittivity was typically 6% from the measured one, and no crystal's mean error was much over 10%, except in two compounds of Eu, whose values were 20 and 51% too high."}, "notes": ["The indices and the reflectance, at normal incidence, hold well below the gap and above the vibrations, and the polarisability is by Clausius and Mossotti's relation. A single permittivity is a mean over directions, and the single index and the reflectance follow from the mean electronic permittivity. The principal indices are listed lowest first, and the birefringence is their spread.", "Tensors have x along a and y in the plane of a and b, and a Born tensor is that of the atom at its site's listed position, with a row for each direction of the field. An element's sites are numbered in the structure's order.", "The structure's stability wasn't tested in HSE06.", "The remaining notes are on the crystal's structure and ground state.", "In our tests on five chlorides and bromides, the gap in r²SCAN with a U was up to 1.5 eV too narrow.", "r²SCAN+U+rVV10 can choose the wrong magnetic order, or give one to a crystal that really has none."], "caution": "Some of these results are doubtful; see the notes after them.", "values": {"electronic_permittivity": 2.79, "refractive_index": 1.67, "principal_refractive_indices": [1.656, 1.679, 1.679], "birefringence": 0.022, "reflectance_below_the_gap": 0.063, "electronic_polarisability_Å3_per_formula_unit": 29.4, "electronic_permittivity_tensor": [[2.82, 0, 0], [0, 2.82, 0], [0, 0, 2.74]], "born_charges_e": [{"site": "Rb1", "mean": 1.24, "tensor": [[1.29, 0, 0], [0, 1.29, 0], [0, 0, 1.15]]}, {"site": "Rb2", "mean": 1.25, "tensor": [[1.21, 0, 0], [0, 1.21, 0], [0, 0, 1.33]]}, {"site": "Mn", "mean": 2.49, "tensor": [[2.57, 0, 0], [0, 2.57, 0], [0, 0, 2.33]]}, {"site": "Cl1", "mean": -1.24, "tensor": [[-0.89, 0, 0], [0, -0.89, 0], [0, 0, -1.95]]}, {"site": "Cl2", "mean": -1.22, "tensor": [[-0.97, 0, 0], [0, -0.97, 0], [0, 0, -1.71]]}, {"site": "Cl3", "mean": -1.26, "tensor": [[-2.11, 0, 0], [0, -0.9, 0], [0, 0, -0.77]]}]}, "structure": {"cell": {"a": 5.03, "c": 26.048}, "sites": [["Rb", "2a", 0, 0, 0], ["Rb", "4e", 0, 0, 0.1815], ["Mn", "4e", 0, 0, 0.4015], ["Cl", "2b", 0, 0, 0.5], ["Cl", "4e", 0, 0, 0.3057], ["Cl", "8g", 0, 0.5, 0.0947]], "relaxed_in": "r²SCAN+U+rVV10 (U = 1.7 eV on Mn)", "starting_structure": "a calculated one from the Materials Project"}, "ground_state": {"method": "r²SCAN+U+rVV10", "program": "dft", "energy_above_hull_meV_per_atom": 0, "magnetic_order": "antiferromagnetic"}, "notes_on_the_results": {"notes": ["Those differ slightly, which adds to the error of any difference between the runs, and can by itself fail a check.", "The field's k-mesh was a little too coarse. So HSE06's response is corrected by half of the change that PBEsol+U shows from that mesh to a converged one, since HSE06's electronic permittivity changed by about that share in our tests. Uncorrected, the mean electronic permittivity is 2.78.", "The remaining notes are on the crystal's structure and ground state.", "Learned potentials relaxed some other structures of this formula and put them higher, and DFT didn't calculate them, so one may still be lower."]}, "run_times": {"this_property": ["HSE06 single point (24 atoms, 6 k-points, spin-polarised): 57 s on 16 vCPUs (Intel Xeon).", "HSE06 DFPT permittivity and Born charges with their ground state (24 atoms, 6 k-points, spin-polarised): 15 min on 32 vCPUs (AMD EPYC).", "PBEsol+U single point (24 atoms, 24 k-points, spin-polarised): 19 s on 4 vCPUs (AMD EPYC).", "PBEsol+U single point (24 atoms, 64 k-points, spin-polarised): 13 s on 16 vCPUs (Intel Xeon).", "PBEsol+U single point with band energies, 2 runs (24 atoms, 64 k-points, spin-polarised): 27 s (bands at 28 k-points) and 34 s (bands at 40 k-points) on 16 vCPUs (Intel Xeon).", "PBEsol+U DFPT permittivity and Born charges with their ground state (24 atoms, 6 k-points, spin-polarised): 69 s on 16 vCPUs (Intel Xeon).", "PBEsol+U DFPT permittivity and Born charges with their ground state (24 atoms, 24 k-points, further k-points of its own for the field's response, spin-polarised): 23 s on 16 vCPUs (AMD EPYC).", "Together these used 8.8 vCPU-hours."]}}